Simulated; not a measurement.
{"formula": "PaOBr", "space_group": "R-3m", "property": "Bader charges", "method": {"name": "r²SCAN+rVV10, with Bader's analysis of the density", "program": "our DFT code", "known_error": "In our tests on over 100 crystals, our DFT code's and VASP's mean charges of an element differed by 0.01 e in the median, and by about 0.3 e at most, in perchlorates, where our DFT code's match a calculation with all the electrons."}, "notes": ["A Bader charge is not an oxidation state: in a salt it's usually smaller, and in an alloy it also counts how the atoms share the space.", "Our own script averages the atoms' charges, and gives any maximum of the density on a bond between two like atoms of a non-metal or metalloid to those atoms.", "The values leave out spin–orbit coupling.", "The remaining notes are on the crystal's structure and ground state.", "Few compounds of Pa have been made, so a missing competing phase is likelier than usual.", "A partly filled 5f shell has several states in r²SCAN, and a calculation can end in one that is up to 0.1 eV per atom above the lowest, with another gap and another ranking of the magnetic orders.", "r²SCAN puts the filled 5f levels of protactinium too high and the empty ones too low, so the real gap may be much wider than r²SCAN's, as it was by 1.5 to 2 eV in our tests of three dioxides.", "r²SCAN+rVV10 can choose the wrong magnetic order, or give one to a crystal that really has none."], "caution": "The crystal's structure or ground state is in some doubt; see the notes after the results.", "structure": {"cell": {"a": 3.927, "c": 29.987}, "sites": [["Pa", "6c", 0, 0, 0.2119], ["O", "6c", 0, 0, 0.1321], ["Br", "6c", 0, 0, 0.3856]], "relaxed_in": "r²SCAN+rVV10", "starting_structure": "a calculated one from the Alexandria database"}, "values": {"mean_charges_e": {"Pa": 2.07, "O": -1.41, "Br": -0.67}, "mean_basin_volumes_Å3": {"Pa": 20.6, "O": 11.6, "Br": 34.4}}, "ground_state": {"method": "r²SCAN+rVV10", "program": "our DFT code", "energy_above_hull_meV_per_atom": 12, "magnetic_order": "antiferromagnetic"}, "notes_on_the_results": {"notes": ["The remaining notes are on the crystal's structure and ground state.", "Learned potentials relaxed some other structures of this formula and put them higher, and DFT didn't calculate them, so one may still be lower.", "The ground state's moments on protactinium are the spins alone, without the orbital moments that spin–orbit coupling brings. The real moments on protactinium, and their order, may be quite different, or they may vanish.", "In its magnetic order, a distortion strains the crystal by up to 0.5% and shifts atoms by up to 0.06 Å, which is averaged out in the structure that is given."]}, "run_times": {"this_property": ["Our DFT code, r²SCAN+rVV10 single point with Bader charges (24 atoms, 80 k-points, spin-polarised): 89 s on 16 vCPUs (Intel Xeon)."]}}